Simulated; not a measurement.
{"formula": "Pd2In3", "space_group": "P-3m1", "property": "relaxed structure and ground state", "method": {"name": "BLYP", "program": "dft", "in_general": "The crystal is relaxed with density functional theory in a plane-wave PAW code, using BLYP, a GGA functional, with spin. DFT starts from a learned potential's guess (PET-MAD or PET-OMat) where that lies near the starting structure, and from the starting structure too where the guess goes far. A few collinear magnetic orders are tried wherever a moment survives, and the relaxation keeps the starting symmetry unless such an order lowers it. All this is at 0 K, for perfectly ordered crystals, without zero-point energy, spin–orbit coupling, a Hubbard U or long-range dispersion forces."}, "values": {"volume_Å3_per_atom": 22.48, "density_g_per_cm3": 8.23, "formation_energy_eV_per_atom": -0.403, "band_gap_eV": 0.0, "magnetic_order": "none"}, "structure": {"cell": {"a": 4.75, "c": 5.754}, "sites": [["Pd", "2d", "1/3", "2/3", 0.1538], ["In", "1a", 0, 0, 0], ["In", "2d", "1/3", "2/3", 0.6474]], "relaxed_in": "BLYP", "starting_structure": "a calculated one from the Materials Project", "before_relaxation": {"space_group": "P-3m1", "cell": {"a": 4.561, "c": 5.564}, "sites": [["Pd", "2d", "1/3", "2/3", 0.15], ["In", "1a", 0, 0, 0], ["In", "2d", "1/3", "2/3", 0.6449]]}}, "notes_on_the_results": {"notes": ["Relaxed Pd₂In₃: space group P-3m1, 5 atoms in the primitive cell, 22.48 Å³ per atom, 8.23 g/cm³", "Neighbours: Pd has 8 In at 2.84 to 2.97 Å and 3 Pd at 3.26 Å. In1 has 6 Pd at 2.88 Å and 6 In at 3.41 Å. In2 has 5 Pd (1 at 2.84, 1 at 2.91 and 3 at 2.97 Å) and 6 In (3 at 3.22 and 3 at 3.41 Å).", "Formation energy: −0.403 eV per atom, from fcc Pd (space group Fm-3m, ferromagnetic in BLYP, unlike the real metal) and tetragonal In (space group I4/mmm).", "Magnetism: no moments. No lower state came from starting with parallel spins.", "Band gap (BLYP): none, so it is a metal. The density of states at the Fermi level, averaged over about 0.1 eV, is 0.31 per eV per atom."]}, "run_times": {"this_calculation": ["BLYP single point, 5 runs (5 atoms): from 3 s (288 k-points, light settings) to 6 s (972 k-points) on 4 vCPUs (AMD EPYC), summing to 23 s.", "BLYP relaxation (5 atoms, 448 k-points, 7 steps): 10 s on 4 vCPUs (AMD EPYC).", "BLYP single point with band energies (5 atoms, 525 k-points, bands at 231 k-points): 9 s on 4 vCPUs (AMD EPYC).", "Together these used 2.8 vCPU-minutes."]}}